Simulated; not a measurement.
{"material": "amorphous In₆₆Sn₂₄W₁₀ oxide", "family": "amorphous oxide semiconductors", "design": {"base": "In", "second": "W", "second_percent": 10, "third": "Sn", "third_percent": 24, "fourth": null, "fourth_percent": 0}, "nominal_atomic_percent": {"In": 23.83, "O": 63.9, "Sn": 8.66, "W": 3.61}, "method": "One cell of this glass, which learned potentials quenched from the melt and DFT then relaxed. One cell's values scatter about the glass's. Springs kept the hot anions from pairing. So fast a quench leaves more disorder than a real glass has, and the composition may really crystallise or unmix. VASP then calculated the cells in r²SCAN+rVV10 at one k-point, without spin. A cell counts as relaxed if no force is over 0.15 eV/Å. A learned potential proposes how the ions follow a strain or a field, and directions in which it slides are pinned. That can leave one cell's modulus a fifth too high. The moduli are Voigt's averages, an upper bound. Neighbours are counted within 1.32 times the cation's usual distance to its three nearest anions, and their means are over the cations. The mean bond length averages each kind of bond's median. The formation energy is from the elements' crystals and molecules, whose runs had their own cutoff and k-meshes, with no correction. The electrons' responses are plain r²SCAN's. The spectrum is of independent electrons on a finer mesh, with the empty bands raised by HSE06's shift. Tauc's line is fitted where α is 30,000 to 200,000 per cm, and no gap is given where it ends well below the cells' lowest transitions. The index is at 633 nm, from ε∞ in a finite field, with that spectrum's dispersion.", "check_against_measurements": {"summary": "Against measurements on dense films and bulk glasses of oxides and oxynitrides, this method's mean error, and its root-mean-square error in a change, were: density 1% low and 5% (45 cases); Young's modulus 18% low and 21% (29 cases); index 1% high and 3% (34 cases); dielectric constant κ 3% low and 37% (76 cases); Tauc gap 13% low and 23% (31 cases, and 1 with no value). Over amorphous materials of all sorts, they were 1% high and 2% for 50 bond lengths, and 1% high and 13% for 53 coordination numbers. No formation energy or thermal conductivity was compared.", "properties": {"density": {"bar": "met", "least_change_taken_as_resolved": "12%"}, "Young's modulus": {"bar": "missed, with an error in a change of 21% (23% among films), against a bar of 11% and 64% for predicting no change", "least_change_taken_as_resolved": "26%"}, "refractive index": {"bar": "missed, with an error in a change of 4.1% among films, against a bar of 3.5% and 19% for predicting no change", "least_change_taken_as_resolved": "7%"}, "dielectric constant κ": {"bar": "missed, with an error in a change of 37% (45% among films), against a bar of 15% and 90% for predicting no change", "least_change_taken_as_resolved": "57%"}, "mean bond length": {"bar": "missed, with an error in a change of 2.7% among films, against a bar of 2% and 22% for predicting no change", "least_change_taken_as_resolved": "4%"}, "mean coordination number": {"bar": "missed, with an error in a change of 13% (15% among films), against a bar of 10% and 69% for predicting no change", "least_change_taken_as_resolved": "17%"}}}, "atoms_in_the_cell": {"In": 24, "O": 66, "Sn": 9, "W": 4}, "density_g_per_cm3": 6.785, "youngs_modulus_gpa": 98.613, "mean_coordination": 5.676, "mean_bond_length_angstrom": 2.115, "formation_energy_ev_per_atom": -1.839, "bulk_modulus_gpa": 98.761, "shear_modulus_gpa": 36.973, "failures": [], "structure_from_the_learned_potential": {"cubic_cell_side_angstrom": 11.148, "positions_angstrom": {"In": [[5.676, 6.838, 9.844], [0.748, 9.117, 4.439], [8.132, 5.355, 7.989], [10.1, 3.526, 5.581], [7.946, 8.805, 7.248], [4.16, 7.581, 4.232], [1.064, 4.067, 0.649], [9.054, 0.63, 4.988], [1.256, 1.646, 3.046], [6.178, 10.56, 4.587], [6.37, 2.822, 5.571], [4.031, 8.677, 7.856], [9.077, 8.473, 10.309], [1.088, 6.165, 3.865], [5.791, 3.463, 9.801], [9.722, 3.402, 2.465], [10.827, 6.868, 7.262], [7.578, 5.868, 4.499], [4.756, 5.312, 6.848], [0.427, 11.144, 11.084], [4.511, 4.273, 3.003], [1.544, 8.125, 10.032], [3.297, 10.028, 2.147], [6.491, 7.567, 1.79]], "O": [[6.198, 0.24, 8.629], [4.241, 9.838, 4.423], [1.691, 3.537, 9.764], [7.417, 0.685, 3.512], [11.022, 5.284, 2.103], [8.381, 7.608, 5.425], [8.103, 9.885, 9.17], [1.029, 4.222, 4.47], [10.347, 9.16, 7.224], [5.701, 6.17, 3.577], [2.653, 5.052, 7.141], [4.532, 5.007, 9.024], [5.1, 1.061, 5.651], [4.338, 7.3, 6.248], [0.177, 2.318, 1.445], [7.016, 5.204, 9.618], [1.889, 10.796, 3.545], [10.875, 0.693, 7.291], [4.548, 8.331, 2.228], [11.001, 9.487, 9.842], [9.65, 0.625, 11.101], [2.774, 1.988, 7.286], [4.648, 0.63, 2.027], [8.99, 4.446, 4.052], [8.364, 2.318, 5.983], [4.691, 9.756, 10.057], [6.67, 0.181, 0.284], [10.293, 2.434, 9.224], [10.049, 10.09, 4.223], [5.171, 6.281, 0.649], [3.073, 5.759, 2.823], [1.915, 9.122, 8.217], [6.785, 5.021, 6.303], [6.906, 8.432, 10.971], [4.213, 1.874, 9.812], [3.484, 7.274, 9.38], [6.091, 8.205, 8.252], [6.971, 9.071, 3.26], [2.791, 3.081, 1.805], [2.521, 8.688, 0.633], [10.468, 1.973, 4.043], [8.254, 2.436, 1.344], [2.198, 0.391, 0.906], [9.906, 3.917, 0.15], [9.511, 8.759, 1.397], [4.208, 4.077, 5.176], [0.579, 3.281, 6.842], [3.863, 10.63, 7.184], [1.301, 0.385, 9.206], [6.123, 3.079, 3.433], [5.611, 2.942, 7.618], [0.351, 7.293, 0.451], [7.649, 2.457, 9.823], [9.736, 5.155, 6.834], [2.368, 5.608, 0.056], [7.719, 10.378, 5.942], [0.789, 7.325, 5.634], [8.976, 7.293, 8.415], [8.287, 6.801, 2.629], [2.529, 1.885, 4.642], [10.626, 7.569, 3.3], [2.215, 8.005, 3.462], [5.426, 2.944, 0.772], [0.823, 6.447, 8.945], [8.969, 6.477, 0.115], [1.42, 10.345, 6.089]], "Sn": [[8.847, 8.597, 3.676], [2.341, 3.52, 5.841], [4.616, 1.225, 7.858], [0.975, 2.192, 8.403], [6.538, 1.63, 1.986], [3.347, 6.955, 1.218], [3.726, 1.758, 0.595], [3.144, 0.124, 5.359], [2.522, 5.351, 9.139]], "W": [[0.489, 10.265, 7.753], [10.093, 6.914, 1.422], [9.199, 2.353, 10.662], [6.397, 10.248, 10.042]]}}, "structure_relaxed_by_dft": {"cubic_cell_side_angstrom": 11.118, "positions_angstrom": {"In": [[5.607, 6.829, 9.855], [0.819, 9.12, 4.204], [8.18, 5.315, 8.07], [10.094, 3.504, 5.69], [7.863, 8.835, 7.363], [4.183, 7.669, 4.221], [1.037, 4.159, 0.612], [9.219, 0.58, 5.215], [1.265, 1.578, 2.919], [6.228, 10.595, 4.528], [6.453, 2.787, 5.518], [3.923, 8.613, 7.701], [9.135, 8.491, 10.268], [1.019, 6.13, 3.8], [5.902, 3.416, 9.717], [9.744, 3.404, 2.699], [10.798, 6.908, 7.167], [7.472, 5.855, 4.593], [4.748, 5.221, 6.819], [0.392, 0.111, 10.781], [4.491, 4.309, 2.997], [1.406, 8.025, 9.956], [3.397, 10.102, 1.662], [6.475, 7.51, 1.813]], "O": [[6.046, 0.12, 8.742], [4.331, 9.761, 4.554], [1.887, 3.546, 9.799], [7.466, 0.825, 3.546], [10.901, 5.284, 2.075], [8.328, 7.559, 5.581], [8.067, 9.903, 9.248], [0.9, 4.229, 4.541], [10.272, 9.045, 7.14], [5.623, 6.193, 3.579], [2.637, 5.03, 7.09], [4.539, 4.982, 8.985], [5.121, 1.068, 5.603], [4.425, 7.225, 6.215], [0.084, 2.487, 1.464], [6.979, 5.215, 9.625], [2.054, 10.734, 3.311], [10.626, 0.514, 7.044], [4.517, 8.389, 2.157], [10.991, 9.542, 9.647], [9.618, 0.608, 0.314], [2.902, 2.088, 7.25], [4.664, 0.739, 1.972], [8.922, 4.444, 4.21], [8.389, 2.287, 6.07], [4.644, 9.96, 10.728], [6.858, 0.249, 0.374], [10.756, 1.808, 9.616], [10.063, 10.069, 4.176], [5.059, 6.259, 0.69], [2.935, 5.609, 2.731], [1.808, 8.864, 7.963], [6.789, 4.966, 6.363], [6.838, 8.391, 10.974], [4.235, 1.921, 9.723], [3.474, 7.316, 9.355], [5.939, 8.412, 8.413], [6.962, 9.064, 3.289], [2.768, 3.097, 1.764], [2.221, 8.61, 0.651], [10.508, 1.93, 4.099], [8.304, 2.69, 1.349], [2.165, 0.542, 0.682], [10.109, 3.986, 10.781], [9.227, 8.631, 1.283], [4.175, 4.036, 5.131], [0.599, 3.101, 6.89], [3.79, 10.622, 7.159], [1.499, 0.231, 8.835], [6.147, 3.168, 3.402], [5.729, 2.87, 7.596], [10.863, 7.149, 11.117], [7.91, 2.476, 9.746], [9.794, 5.111, 6.954], [2.19, 5.791, 0.011], [7.748, 10.303, 5.91], [0.727, 7.346, 5.491], [8.895, 7.277, 8.498], [8.226, 6.836, 2.869], [2.463, 1.855, 4.599], [10.584, 7.605, 3.158], [2.258, 7.872, 3.373], [5.513, 2.974, 0.704], [0.826, 6.365, 8.802], [8.448, 6.056, 0.592], [1.429, 10.329, 5.902]], "Sn": [[8.808, 8.567, 3.864], [2.306, 3.499, 5.791], [4.656, 1.199, 7.799], [1.235, 2.19, 8.472], [6.59, 1.707, 1.982], [3.244, 6.98, 1.291], [3.751, 1.88, 0.523], [3.179, 0.113, 5.258], [2.552, 5.381, 9.086]], "W": [[0.483, 10.197, 7.572], [9.793, 6.818, 1.424], [9.319, 2.36, 10.815], [6.356, 10.213, 10.22]]}}, "run_times": ["melt and quench on the learned potential PET-MAD-S 1.6 (with VASP's single points, to correct its pressure), 6 runs (99 to 103 atoms): 3,121 to 8,317 s each on 16 vCPUs (AMD EPYC).", "r²SCAN+rVV10 relaxation in VASP, 6 runs (99 to 103 atoms): 2,990 to 7,876 s each on 16 vCPUs (AMD EPYC, Intel Xeon).", "r²SCAN response to a field in VASP, 4 runs (99 to 103 atoms): 2,843 to 4,302 s each on 16 vCPUs (AMD EPYC).", "r²SCAN+rVV10 force constants in VASP, 4 runs (99 to 103 atoms): 861 to 2,423 s each on 16 vCPUs (AMD EPYC).", "r²SCAN+rVV10 elastic constants in VASP, 6 runs (99 to 103 atoms): 1,883 to 3,295 s each on 16 vCPUs (AMD EPYC).", "HSE06 levels in VASP, 4 runs (99 to 103 atoms): 363 to 570 s each on 16 vCPUs (AMD EPYC).", "r²SCAN optical spectrum in VASP, 4 runs (99 to 103 atoms): 1,411 to 3,201 s each on 16 vCPUs (AMD EPYC, Intel Xeon)."]}